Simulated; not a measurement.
{"fragment": "O", "formula": "O", "covered_by": "CH2CHCH2*, 3 in the cell, or 2.9 a nm²", "face": "Ir(111)", "about": "Part of a network of reactions for the thermal atomic layer deposition of Ir on itself. The slab was cut from the crystal at rev-vdW-DF2's lattice (a = 3.859 Å), and is 11.1 Å thick, with its lowest 67% of atoms held. In rev-vdW-DF2's tests of this slab with Cl, CO and an adatom, a finer k-mesh than the energies' moved an energy of adsorption by up to 0.02 eV (1.0%), a wider cell (where the site was the same) by 0.05 eV (2.3%), and more held layers by 0.06 eV (2.9%), where the percentages are of those energies' mean size.", "method": "Plane-wave PAW DFT in our DFT code. rev-vdW-DF2 made the structures and vibrations, from starts that learned potentials proposed, and r²SCAN+rVV10, optB88-vdW and RPBE are single points on those structures. optB88-vdW is close kin to rev-vdW-DF2, so their agreement shows little. RPBE has no dispersion, so it binds large fragments too weakly, to the slab and to each other. A star marks what is adsorbed. Energies are electronic, with no zero-point energy unless they say so. PET-MAD ran with D3 dispersion. The slab is Ir96, with its lowest 64 atoms held, in a cell of 1.03 nm² by 27.5 Å, with a dipole correction. Its k-mesh is 2×2 shifted for structures and 3×3 shifted for energies, which are extrapolated from a Gaussian smearing of 0.2 eV. Each energy had a search for lower electronic states. rev-vdW-DF2's also tested for a magnet, and the other methods have spin only where it found one. In a bond or a structure the slab's atoms are marked (s) and the layer's (l), and z is from the slab's highest atom under the layer alone. Atoms count as bonded within 1.22 times the sum of their covalent radii plus 0.1 Å, and hollows of different stacking aren't told apart. Wavenumbers are with the slab held still, so by the reduced mass the stretch of a bond to one of its atoms is too low, by up to about half where that atom is much the lighter. The layer is held still too, so the stretch of a heavy atom's bond to one of its light atoms can be several times too low. The layer's copies are spectators, and whatever the equation names is added to them. Every structure has that same count, which stay whole on the slab but are arranged anew, and its energy is taken against the layer alone, as its own search arranged it, which needn't be the lowest way. What is added can squeeze the spectators into the rest of a small cell, which can cost more than on a wide face at this coverage. Only a metal atom that is added, bare or in a complex, may bond to spectators, and not if one of its ligands is their like. Any other bond to one counts as another species, and so as another step. Whether such a layer would form, or last at a process's temperature, isn't tested here.", "the_layer_alone_in_rev-vdW-DF2": {"copies_by_their_bonds": {"C to 1 Ir (×3)": 3}}, "known_errors": ["Against 9 binding energies of H, O and small molecules on Ru, Rh and Ir, derived from measurements, the mean absolute error was 0.33 eV (29% of the mean size) in rev-vdW-DF2, 0.49 (43%) in r²SCAN+rVV10, 0.33 (29%) in optB88-vdW and 0.29 (25%) in RPBE. In rev-vdW-DF2, all of them were too strong. RPBE's error is mostly that of NH₃ and two alkanes, which it binds too weakly or not at all. In rev-vdW-DF2, 7 differences between them of over 0.2 eV (0.61 on average) were 25% off, and 100% had the right sign. So rev-vdW-DF2 missed our pass mark (0.2 eV and 25%, with differences under 50% off and 85% right in sign). Trends between faces are barely tested. No measured case had a halogen, a precursor or a large ligand, or was on Mo or a compound.", "That check is of clean faces. Among spectators only two values were checked, water's binding among O on Ru and CO's barrier to burning among O on Rh (with 0.44 of a layer, against the measured 0.5), and the mean absolute error was 0.18 eV (20% of the mean size) in rev-vdW-DF2, 0.33 (37%) in r²SCAN+rVV10, 0.18 (21%) in optB88-vdW and 0.27 (30%) in RPBE. These are too few for a pass.", "A lower arrangement may exist. A fragment that is no step's reactant has seldom had such a start.", "Of 161 random states and tops on covered faces, a search twice as long from another seed found one lower by over 0.1 eV for 29 (18%), by 1.12 eV at most, and only a higher one for 25. It found one for 1 of the 2 that had none.", "In 14 random cases with no spin in the narrower cells, VASP's r²SCAN+rVV10 gave the saddles' heights over their two ends within 0.008 eV of this program's on average (1.0% of their mean size), and 0.04 eV at worst."], "search": "The learned potential PET-MAD relaxed 72 starts, and then 32 changes to the lowest. Some were set aside, as a spectator broke up (15 starts). Another learned potential relaxed the lowest again. DFT relaxed 5 of the proposed structures.", "reaction": "H2O(g) → O* + H2(g)", "its_energy_eV": {"covered": {"rev-vdW-DF2": 0.34, "r²SCAN+rVV10": 0.31, "optB88-vdW": 0.3, "RPBE": 0.87, "range": "0.57 eV, 125% of their mean size (0.04 eV without RPBE)", "signs": "agree"}, "clean": {"rev-vdW-DF2": 0.44, "r²SCAN+rVV10": 0.42, "optB88-vdW": 0.4, "RPBE": 0.85}}, "rise_from_the_clean_face_eV": {"rev-vdW-DF2": -0.1, "r²SCAN+rVV10": -0.12, "optB88-vdW": -0.1, "RPBE": 0.03, "range": "0.15 eV, of values near zero (0.02 eV without RPBE)", "signs": "too near zero to tell"}, "in_rev-vdW-DF2": {"bonded": "O to 3 Ir", "bonded_on_the_clean_face": "O to 3 Ir", "bonds_to_the_slab_Å": {"O1–Ir(s)": [2.07, 2.08, 2.08]}, "bader_charge_e": -0.82, "work_function_eV": {"the_layer_alone": 4.14, "with_it": 4.24}, "wavenumbers_cm-1": "327 342 485", "to_the_nearest_spectators_Å": ["O1–H(l) 2.25", "O1–H(l) 2.46", "O1–H(l) 2.73"], "structure_Å": "O1 0.00 0.00 1.13; Ir(s) 0.04 -1.56 -0.24; Ir(s) -1.37 0.78 -0.21; Ir(s) 1.35 0.82 -0.23; H(l) 0.09 1.86 2.39; H(l) 2.00 -0.82 2.31; H(l) -2.20 -0.97 2.43"}, "run_times": ["a search for a fragment's layers with the learned potential PET-MAD (152 atoms): 3,305 s on 16 vCPUs (AMD EPYC).", "anneals by molecular dynamics, and relaxations with a learned potential, and not DFT (120 atoms): 92 s on one shared H100.", "relaxations with a learned potential, and not DFT, 2 runs (120 to 121 atoms): 2 s each on one shared H100.", "rev-vdW-DF2 relaxation of a slab in our DFT code, 9 runs (120 to 121 atoms): 122 to 369 s each on 16 vCPUs (AMD EPYC, Intel Xeon).", "rev-vdW-DF2 single point on a slab in our DFT code, with a search for lower electronic states, 4 runs (120 to 121 atoms): 62 to 467 s each on 16 vCPUs (AMD EPYC).", "a search for a fragment's poses with the learned potential PET-MAD (97 atoms): 48 s on 16 vCPUs (AMD EPYC).", "a search for a fragment's poses among spectators with the learned potential PET-MAD (121 atoms): 316 s on 16 vCPUs (AMD EPYC).", "r²SCAN+rVV10 single point on a slab in our DFT code, with a search for lower electronic states, 2 runs (120 to 121 atoms): 256 to 332 s each on 16 vCPUs (AMD EPYC).", "optB88-vdW single point on a slab in our DFT code, with a search for lower electronic states, 2 runs (120 to 121 atoms): 81 to 244 s each on 16 vCPUs (AMD EPYC, Intel Xeon).", "RPBE single point on a slab in our DFT code, with a search for lower electronic states, 2 runs (120 to 121 atoms): 61 to 95 s each on 16 vCPUs (AMD EPYC).", "rev-vdW-DF2 force constants of an adsorbate by finite differences in our DFT code (121 atoms): 227 s on 16 vCPUs (AMD EPYC)."]}